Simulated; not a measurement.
{"formula": "C16H15N", "space_group": "P2_1", "property": "electric field gradients and quadrupole couplings", "method": {"name": "r²SCAN+rVV10", "program": "dft", "known_error": "In our tests on 74 crystals, 83 quadrupole couplings of various elements lay typically 10% from the measured ones, and within 25% four times in five, though small ones can be far off."}, "notes": ["The gradients are for atoms at rest. Vzz is the tensor's principal value of largest size. A coupling is the size of eQVzz/h, for the isotope's tabulated quadrupole moment Q (Stone, IAEA, INDC(NDS)-0833, 2021). A site's number counts its element's sites in the structure's order.", "Our tests had no ²H, and no ¹⁴N in a molecule. Where water or a CH₃, NH₃ or NH₄ group turns, a measured coupling is an average, and can be far smaller.", "The remaining notes are on the crystal's structure and ground state.", "In a crystal of molecules, the gap in r²SCAN+rVV10 was typically 35 to 45% narrower than by G₀W₀ in our tests."], "structure": {"cell": {"a": 6.469, "b": 7.337, "c": 12.339, "beta": 98.42}, "sites": [["C", "2a", -0.0049, 0, 0.3012], ["C", "2a", 0.0581, 0.5577, 0.5994], ["C", "2a", 0.084, 0.0289, 0.495], ["C", "2a", 0.0927, 0.0339, 0.8376], ["C", "2a", 0.1038, 0.0656, 0.9491], ["C", "2a", 0.1517, 0.5339, 0.8027], ["C", "2a", 0.1886, 0.9117, 0.2988], ["C", "2a", 0.2523, 0.0234, 0.6675], ["C", "2a", 0.27, 0.0525, 0.7852], ["C", "2a", 0.2803, 0.9432, 0.4938], ["C", "2a", 0.2918, 0.1184, 0.0109], ["C", "2a", 0.3304, 0.8814, 0.3931], ["C", "2a", 0.386, 0.9418, 0.6042], ["C", "2a", 0.4071, 0.3576, 0.3583], ["C", "2a", 0.459, 0.1031, 0.8486], ["C", "2a", 0.4691, 0.1369, 0.96], ["H", "2a", 0.0351, 0.6621, 0.3758], ["H", "2a", -0.0349, 0.0482, 0.9878], ["H", "2a", 0.0536, 0.4909, 0.2098], ["H", "2a", 0.1037, 0.6548, 0.8447], ["H", "2a", 0.1563, 0.4188, 0.859], ["H", "2a", 0.2065, 0.6245, 0.5959], ["H", "2a", 0.2267, 0.868, 0.22], ["H", "2a", 0.3103, 0.5588, 0.7856], ["H", "2a", 0.2782, 0.447, 0.3721], ["H", "2a", 0.3001, 0.1449, 0.0979], ["H", "2a", 0.3875, 0.3244, 0.2711], ["H", "2a", 0.385, 0.6812, -0.0072], ["H", "2a", 0.3877, 0.2321, 0.403], ["H", "2a", 0.4035, 0.6213, 0.1909], ["H", "2a", 0.4781, 0.8134, 0.3885], ["N", "2a", 0.0692, 0.0723, 0.6011]], "relaxed_in": "r²SCAN+rVV10", "starting_structure": "a measured one from the Crystallography Open Database"}, "values": {"sites": {"C1": {"Vzz_1e21_V_per_m2": 2.61, "asymmetry": 0.3}, "C2": {"Vzz_1e21_V_per_m2": 2.06, "asymmetry": 0.23}, "C3": {"Vzz_1e21_V_per_m2": -2.67, "asymmetry": 0.27}, "C4": {"Vzz_1e21_V_per_m2": 2.65, "asymmetry": 0.21}, "C5": {"Vzz_1e21_V_per_m2": 3.05, "asymmetry": 0.13}, "C6": {"Vzz_1e21_V_per_m2": 0.62, "asymmetry": 0.53}, "C7": {"Vzz_1e21_V_per_m2": 2.02, "asymmetry": 0.25}, "C8": {"Vzz_1e21_V_per_m2": -2.14, "asymmetry": 0.47}, "C9": {"Vzz_1e21_V_per_m2": 2.6, "asymmetry": 0.4}, "C10": {"Vzz_1e21_V_per_m2": 1.83, "asymmetry": 0.24}, "C11": {"Vzz_1e21_V_per_m2": 2.82, "asymmetry": 0.17}, "C12": {"Vzz_1e21_V_per_m2": 2.61, "asymmetry": 0.12}, "C13": {"Vzz_1e21_V_per_m2": 1.1, "asymmetry": 0.26}, "C14": {"Vzz_1e21_V_per_m2": 0.74, "asymmetry": 0.65}, "C15": {"Vzz_1e21_V_per_m2": 2.68, "asymmetry": 0.21}, "C16": {"Vzz_1e21_V_per_m2": 3.08, "asymmetry": 0.11}, "H1": {"Vzz_1e21_V_per_m2": 3.46, "asymmetry": 0.16, "isotope": "2H", "quadrupole_coupling_size_MHz": 0.239, "highest_NQR_line_MHz": 0.189}, "H2": {"Vzz_1e21_V_per_m2": 2.9, "asymmetry": 0.06, "isotope": "2H", "quadrupole_coupling_size_MHz": 0.2, "highest_NQR_line_MHz": 0.153}, "H3": {"Vzz_1e21_V_per_m2": 2.88, "asymmetry": 0.07, "isotope": "2H", "quadrupole_coupling_size_MHz": 0.199, "highest_NQR_line_MHz": 0.153}, "H4": {"Vzz_1e21_V_per_m2": 2.76, "asymmetry": 0.03, "isotope": "2H", "quadrupole_coupling_size_MHz": 0.19, "highest_NQR_line_MHz": 0.144}, "H5": {"Vzz_1e21_V_per_m2": 2.77, "asymmetry": 0.03, "isotope": "2H", "quadrupole_coupling_size_MHz": 0.192, "highest_NQR_line_MHz": 0.145}, "H6": {"Vzz_1e21_V_per_m2": 2.87, "asymmetry": 0.08, "isotope": "2H", "quadrupole_coupling_size_MHz": 0.198, "highest_NQR_line_MHz": 0.153}, "H7": {"Vzz_1e21_V_per_m2": 2.89, "asymmetry": 0.08, "isotope": "2H", "quadrupole_coupling_size_MHz": 0.2, "highest_NQR_line_MHz": 0.154}, "H8": {"Vzz_1e21_V_per_m2": 2.8, "asymmetry": 0.04, "isotope": "2H", "quadrupole_coupling_size_MHz": 0.194, "highest_NQR_line_MHz": 0.147}, "H9": {"Vzz_1e21_V_per_m2": 2.8, "asymmetry": 0.02, "isotope": "2H", "quadrupole_coupling_size_MHz": 0.194, "highest_NQR_line_MHz": 0.146}, "H10": {"Vzz_1e21_V_per_m2": 2.9, "asymmetry": 0.06, "isotope": "2H", "quadrupole_coupling_size_MHz": 0.2, "highest_NQR_line_MHz": 0.153}, "H11": {"Vzz_1e21_V_per_m2": 2.83, "asymmetry": 0.03, "isotope": "2H", "quadrupole_coupling_size_MHz": 0.195, "highest_NQR_line_MHz": 0.148}, "H12": {"Vzz_1e21_V_per_m2": 2.89, "asymmetry": 0.06, "isotope": "2H", "quadrupole_coupling_size_MHz": 0.2, "highest_NQR_line_MHz": 0.153}, "H13": {"Vzz_1e21_V_per_m2": 2.77, "asymmetry": 0.03, "isotope": "2H", "quadrupole_coupling_size_MHz": 0.191, "highest_NQR_line_MHz": 0.145}, "H14": {"Vzz_1e21_V_per_m2": 2.9, "asymmetry": 0.06, "isotope": "2H", "quadrupole_coupling_size_MHz": 0.201, "highest_NQR_line_MHz": 0.153}, "H15": {"Vzz_1e21_V_per_m2": 2.83, "asymmetry": 0.07, "isotope": "2H", "quadrupole_coupling_size_MHz": 0.196, "highest_NQR_line_MHz": 0.15}, "N": {"Vzz_1e21_V_per_m2": -6.92, "asymmetry": 0.13, "Vzz_axis": "at 86° to the line to its nearest atom, an H", "isotope": "14N", "quadrupole_coupling_size_MHz": 3.42, "highest_NQR_line_MHz": 2.68}}}, "ground_state": {"method": "r²SCAN+rVV10", "program": "dft", "energy_above_hull_meV_per_atom": 127, "magnetic_order": "none"}, "notes_on_the_results": {"notes": ["Among the atoms of N, Vzz lies along 2 different directions.", "By Löwdin's projections, N's p orbital along the axis of Vzz holds 1.57 electrons, and the two across it 1.23 each on average. These counts move charge from anions to cations, so they compare only between sites with like neighbours, and to about 0.03 electron. In our tests such counts followed large changes of a gradient, but not always those of about 10%.", "The remaining notes are on the crystal's structure and ground state.", "Its volume ends 7% smaller than in the measured structure from which it began. The calculation leaves out thermal and zero-point expansion."]}, "run_times": {"this_property": ["r²SCAN+rVV10 single point with electric field gradients (64 atoms, 75 k-points): 26 s on 16 vCPUs (AMD EPYC).", "r²SCAN+rVV10 single point (64 atoms, 75 k-points): 31 s on 16 vCPUs (AMD EPYC).", "Together these used 15 vCPU-minutes."]}}